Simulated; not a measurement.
{"formula": "RbHgClF2", "space_group": "P4/mmm", "property": "refractive index and optical absorption", "method": {"name": "r²SCAN by independent particles, moved to HSE06's gap, without excitons, local fields, phonons or spin–orbit coupling", "program": "dft", "known_error": "In our tests on 54 crystals with direct gaps over 1.2 eV, it missed the refractive index measured below the gap by 3% on average, while Abbe numbers were about a quarter too high, and absorption near the edge was often only half the measured."}, "notes": ["If p, d or f levels of Hg form a band edge, spin–orbit coupling mixes them, which can brighten a weak or forbidden transition, though not one that parity forbids.", "The onsets share the error of HSE06's gap. In our tests on 150 semiconductors to which it gave 1 to 4 eV, HSE06 missed the measured gap by 0.3 eV on average, and was up to about 1 eV too narrow in ionic ones."], "caution": "Some of these results are doubtful; see the notes after them.", "values": {"refractive_index_at_long_wavelengths": 1.74, "electronic_permittivity": 3.03, "refractive_index_at_589_nm": 1.79, "refractive_index_at_589_nm_by_polarisation": {"across c": 1.73, "along c": 1.9}, "birefringence_at_long_wavelengths": 0.15, "birefringence_at_589_nm": 0.173, "abbe_number": null, "onset_of_direct_absorption_at_1_per_μm_eV": 3.81, "onset_above_band_gap_eV": 2.13, "onset_of_direct_absorption_at_10_per_μm_eV": 4.49, "direct_absorption_at_589_nm_per_μm": 0, "efficiency_of_an_ideal_solar_cell_0.5_μm_thick_by_direct_absorption_percent": 0.1}, "structure": {"cell": {"a": 4.612, "c": 5.192}, "sites": [["Rb", "1a", 0, 0, 0], ["Hg", "1d", 0.5, 0.5, 0.5], ["Cl", "1c", 0.5, 0.5, 0], ["F", "2e", 0, 0.5, 0.5]], "relaxed_in": "r²SCAN", "starting_structure": "a calculated one from the Alexandria database"}, "ground_state": {"method": "r²SCAN", "program": "dft", "energy_above_hull_meV_per_atom": 61, "magnetic_order": "none"}, "notes_on_the_results": {"notes": ["Every transition is moved up by 0.98 eV, which makes the least direct gap 3.71 eV, as in HSE06. The band gap in HSE06 is 1.68 eV, and without phonons nothing is absorbed between the two.", "The transition across r²SCAN's least direct gap, at Γ, is weak: its Kane energy 2|p|²/m is 0.91 eV, as a mean over polarisations (1.4 across c and 0.00 along c). That is summed over the 2 transitions within about 0.03 eV of the lowest. The first transition at that point whose mean Kane energy is 1 eV or more lies 0.10 eV higher.", "The polarisations' onsets lie close together: their spread, from where one reaches 1 per μm to where all do, is 0.02 eV.", "Up to 11 eV, the mean ε₂, smoothed by 0.1 eV, has peaks of 3.9 at 5.6 eV and 2.1 at 10.7 eV.", "The mean index rises by 0.0370 from 656 to 486 nm, for an Abbe number of 21.3, which doesn't count, since with phonons the crystal would absorb some of that light across its indirect gap.", "Sunlight (AM1.5G) offers 23.0 mA/cm² above the band gap of 1.68 eV, of which a film 500 nm thick on a mirror, with no reflection at its front, absorbs 0.1 by direct transitions. With only the radiative loss of a perfect absorber with that gap, a film's efficiency would be 0.1%. With so indirect a gap a real film also absorbs with a phonon's help, as silicon does, and could be far more efficient.", "Spin–orbit coupling, which is left out, narrows the band gap by 0.08 eV, but hardly changes the least direct one.", "The remaining notes are on the crystal's structure and ground state.", "At its size, the gap in r²SCAN is typically 20 to 40% too narrow, by our tests, and can be under half the real one."]}, "run_times": {"this_property": ["HSE06 single point with band energies (5 atoms, 128 k-points, bands at 2 k-points): 11 s on 16 vCPUs (Intel Xeon).", "r²SCAN single point with independent-particle optics (5 atoms, 288 k-points, 144-point k-mesh for the optics, 47 bands, k·p interpolation between the k-points): 35 s on 4 vCPUs (Intel Xeon).", "r²SCAN single point with independent-particle optics (5 atoms, 288 k-points, 1 k-point for the optics, 11 empty bands): 12 s on 4 vCPUs (Intel Xeon).", "Together these used 6.1 vCPU-minutes."]}}